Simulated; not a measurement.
{"formula": "BaGeSi", "space_group": "P2_13", "property": "Bader charges", "method": {"name": "r²SCAN, with Bader's analysis of the density", "program": "our DFT code", "known_error": "In our tests on over 100 crystals, our DFT code's and VASP's mean charges of an element differed by 0.01 e in the median, and by about 0.3 e at most, in perchlorates, where our DFT code's match a calculation with all the electrons."}, "notes": ["A Bader charge is not an oxidation state: in a salt it's usually smaller, and in an alloy it also counts how the atoms share the space.", "Our own script averages the atoms' charges, and gives any maximum of the density on a bond between two like atoms of a non-metal or metalloid to those atoms."], "caution": "The crystal's structure or ground state is in some doubt; see the notes after the results.", "structure": {"cell": {"a": 6.841}, "sites": [["Ba", "4a", 0.1216, 0.1216, 0.1216], ["Ge", "4a", 0.421, 0.421, 0.421], ["Si", "4a", 0.8277, 0.8277, 0.8277]], "relaxed_in": "r²SCAN", "starting_structure": "a calculated one from the Materials Project"}, "values": {"mean_charges_e": {"Ba": 1.25, "Ge": -0.75, "Si": -0.5}, "mean_basin_volumes_Å3": {"Ba": 27.6, "Ge": 27.1, "Si": 25.3}}, "ground_state": {"method": "r²SCAN", "program": "our DFT code", "energy_above_hull_meV_per_atom": 46, "magnetic_order": "none"}, "notes_on_the_results": {"notes": ["The remaining notes are on the crystal's structure and ground state.", "In r²SCAN, a gap as narrow as this crystal's is often half the real one, or less."]}, "run_times": {"this_property": ["Our DFT code, r²SCAN single point with Bader charges (12 atoms, 128 k-points): 23 s on 4 vCPUs (Intel Xeon)."]}}